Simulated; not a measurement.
{"property": "binding of a point defect to a dislocation", "host": "SiC", "host_structure": "4H", "dislocation": "basal 30° Shockley partial", "burgers_vector": "1/3⟨1-100⟩, 1.78 Å long", "line": "⟨11-20⟩", "glide_plane": "(0001)", "core": "C core", "form": "glide set, with its core atoms paired along the line", "defect": "P in place of C", "series": ["Substitutes for C, and its vacancy, at the basal 30° Shockley partial (C core) in 4H-SiC, by defect", "P in place of C at the dislocations of 4H-SiC, by dislocation"], "definition": "The defect's energy in the perfect crystal less that at its best place found at the core, each over the same cell without it, so that a positive value means attraction. The defect is defined by the atoms added and removed, and may take any shape. The main value has the Fermi level at the middle of each method's own gap, and on each side the charge that HSE06 makes stable there, among those found. The cores' own bands keep their filling.", "cell": "A periodic cell of 896 atoms, 12.3 Å long along the line, has two straight dislocations of opposite sign, joined by a ribbon of single Shockley stacking fault. Each lies 17 Å from the nearest other, and the cell was strained to cancel its mean stress, except along the line. The two cores are chemically unlike. One dislocation takes the defect.", "method": "Plane-wave PAW DFT in our DFT code, at 0 K, with no vibrations or spin–orbit coupling. Every run has a cutoff of 330 eV (the middle of its fade, and below the program's default for many elements) and Gaussian smearing of 0.01 eV. r²SCAN relaxed the structures, at its own lattice. The values in HSE06 and a dielectric-dependent r²SCAN hybrid (15.1% exact exchange, which is 1/ε∞ in r²SCAN) are single points on those. Each supercell's energy follows our DFT code's search for lower electronic states, magnetic ones included. The reference is a perfect supercell of 896 atoms with the same length along the line. Forces are under 0.02 eV/Å, at the k-point (¼, ¼, ¼). Charged cells have Kumagai and Oba's correction, with r²SCAN's static permittivity (a mean of 10.0), and the two cells are aligned by the potential at the atoms farthest from the cores. A charge counts only where our own test finds its carriers bound to the defect, and not spread through the cell or along a core. A carrier that only a hybrid's own relaxation would trap is missed.", "search": "At the core the learned potential PET-MAD made 62 relaxations, from unlike sites and from random leaps. At each charge of the main search another learned potential relaxed 40 starts. DFT relaxed 18 structures: the lowest of those and some sites picked for their strain or bonding, and at other charges its own lowest and some with a bond opened. The perfect crystal was searched likewise, with 5 in DFT.", "known_errors": "This kind of calculation missed its small check against measurements. In Si, r²SCAN binds neutral O 44% and neutral B 90% more strongly than measured, and neutral Au 53% more weakly, though measurements average over sites. A weaker check of sites, mostly against images of nitride alloys, passed with 9 of 10: in eight cases in GaN, AlN and diamond (four from one experiment) r²SCAN puts the solute on the observed side of the core, as its size alone would, and in GaN it picks the dislocation that gathers more Al, but not the one that gathers more Mg. Binding energies in other hosts, and the charge levels, are unchecked. In 15 repeats, a cell with 1.8 times the atoms changed r²SCAN's binding by 0.025 eV (3%) on average, and by up to 0.08 eV (20%) for a charged dopant in GaAs. In 5, a longer line changed it by 0.016 eV (1%) on average. In 29 random cases, two searches from different seeds, one twice as wide and neither with exchanges of atoms, gave main values within 0.05 eV in 25. For a vacancy and an interstitial in SiC they differed by 0.6 and 0.7 eV (19 and 66%). In 6 cases the energy at some charge differed by over 0.1 eV, so the other charges and the levels are less sure. On 67 bindings in 14 semiconductors, r²SCAN in VASP differed by 0.024 eV (2%) on average, and at most by 0.18 eV (43%), for Cu in InP. That leaves out five in which VASP ended in another spin state, and those in which it gave no value. In 58 tests of r²SCAN, PBEsol and RPBE on small cells, these settings gave forces within 0.5% of those at 600 eV with the default cores.", "charge": {"at_the_core": 1, "in_the_perfect_crystal": 1}, "binding_energy_eV": {"r²SCAN": 1.29, "HSE06": 1.29, "dielectric-dependent r²SCAN hybrid": 1.32}, "agreement": "All find attraction. They span 0.03 eV, or 2% of their mean size.", "by_charge": {"+1": {"r²SCAN at the core": "1 C + 3 Si at 1.87–2.20 Å, 0.0 μB", "r²SCAN in the perfect crystal": "4 Si at 2.15 Å, 0.0 μB", "binding_eV": {"r²SCAN": 1.29, "HSE06": 1.29}}, "0": {"r²SCAN at the core": "3 Si + 1 C at 2.09–2.61 Å, 1.0 μB", "r²SCAN in the perfect crystal": "leaves electrons in a band"}, "−1": {"r²SCAN at the core": "3 Si + 1 C at 2.09–2.59 Å, 0.0 μB", "r²SCAN in the perfect crystal": "leaves electrons in a band"}, "−3": {"r²SCAN at the core": "leaves electrons in a band", "r²SCAN in the perfect crystal": "not calculated"}}, "charge_levels": {"about": "Transitions between the charges that count, in eV above the perfect crystal's valence edge, so with no shallow, hydrogen-like ones. HSE06 has only the charges that r²SCAN makes stable, or nearly so, in or near its gap, at the core or in the crystal. The core's are given only within the window in which the clean core stays neutral, as judged by the clean array's bands and by opening a bond to trap two carriers. Here it's narrowed by a deeper trap, which separate runs found by relaxing a guest's charged form without the guest.", "r²SCAN": {"crystal's_gap": 2.61, "in_the_perfect_crystal": "none found", "window": [0.44, 1.7], "at_the_core": "none found", "binding_eV_with_the_Fermi_level_at_the_window's_ends": [1.29, 1.35]}, "HSE06": {"crystal's_gap": 3.14, "in_the_perfect_crystal": "none found", "window": [0.46, 2.39], "at_the_core": {"+1/−1": 2.15}, "binding_eV_with_the_Fermi_level_at_the_window's_ends": [1.29, 1.77]}}, "by_place": {"about": "r²SCAN's binding at each unlike place that it relaxed, with the charge +1 there and in the perfect crystal. The crystal has hexagonal and cubic sites, and the reference is the lower, so a place of the other sort includes their difference.", "columns": ["x from the core's middle (Å)", "y", "the clean site's volume (% over the crystal's)", "nearest atoms", "binding (eV)"], "rows": [[0.0, -0.5, -3.6, "1 C + 3 Si at 1.87–2.20 Å", 1.29], [0.0, -0.5, -4.3, "1 C + 3 Si at 1.87–2.20 Å", 1.27], [1.3, 2.1, 6.9, "4 Si at 2.17–2.20 Å", 0.82], [-8.5, 9.8, -0.5, "4 Si at 2.15–2.16 Å", 0.09, "between the dislocations"], [2.6, -0.4, -5.3, "4 Si at 2.09–2.17 Å", -0.23]]}, "structures_in_r²SCAN": {"about": "Of the main states. Atoms are given in Å from the guest, with z along the line, and at the core y normal to (0001). The crystal's nearest neighbours are 1.89 Å apart. A Löwdin charge depends on its basis, and suits only a comparison of the two places.", "clean_core": {"period_ang": 6.16, "in_6.16_ang_of_line": {"rings_of_3_4_5_or_7_atoms": {"5": 3}, "atoms_without_their_four_usual_neighbours": {"C bonded to 1 C and 3 Si": 2}}, "shortest_and_longest_bonds_ang": {"Si–C": [1.81, 1.98], "C–C": [1.74, 1.74]}, "least_and_greatest_bond_angle_deg": [89, 128]}, "at_the_core": {"ang_from_the_core's_middle": 0.5, "side": "the extra half-plane's (compressed)", "clean_site's_Voronoi_volume_percent_over_the_crystal's": -3.6, "clean_site's_neighbours": {"C": 1, "Si": 3}, "electron's_potential_energy_at_the_clean_site_over_the_far_atoms'_eV": -0.55, "nearest_atoms": "1 C + 3 Si at 1.87–2.20 Å", "ang_off_its_site": 0.07, "host_atoms_that_moved_over_0.3_bonds": 0, "Lowdin_charge_e": 0.27, "moment_added_to_the_cell_muB": 0.0, "charge_correction_eV": 0.07, "atoms": ["P 0.00 0.00 0.00", "C 0.03 -0.04 1.87", "Si -1.88 0.85 -0.41", "Si 0.01 -2.07 -0.68", "Si 1.77 0.83 -1.02", "C 2.64 0.11 0.55", "Si 1.68 0.75 2.04", "C 0.95 -2.56 0.83", "C -2.64 0.12 1.12", "Si 0.03 -1.88 2.32", "C -1.45 2.66 -0.14", "C -1.77 -2.48 -0.58", "Si -1.59 0.73 2.59", "C -2.46 0.11 -2.04", "Si 2.66 -1.80 0.67", "C 1.42 2.65 -1.33", "Si -2.63 -1.79 0.99"]}, "in_the_perfect_crystal": {"nearest_atoms": "4 Si at 2.15 Å", "ang_off_its_site": 0.03, "host_atoms_that_moved_over_0.3_bonds": 0, "Lowdin_charge_e": -0.11, "moment_added_to_the_cell_muB": 0.0, "charge_correction_eV": 0.07, "atoms": ["P 0.00 0.00 0.00", "Si -1.01 0.74 1.74", "Si -1.01 0.74 -1.74", "Si 2.02 0.74 0.00", "Si 0.00 -2.15 0.00", "C 0.91 -2.54 1.57", "C 0.91 -2.54 -1.57", "C -1.81 -2.54 0.00", "C 0.00 0.02 3.12", "C 0.00 0.02 -3.12", "C 2.71 0.02 1.57", "C 2.71 0.02 -1.57", "C -2.72 0.03 -1.56", "C -2.72 0.03 1.56", "C 1.81 2.59 0.00", "C -0.91 2.59 1.57", "C -0.91 2.59 -1.57", "Si 0.00 3.18 0.00"]}}, "run_times": ["r²SCAN relaxation of the host alone in the dipole's cell, with a search for lower electronic states, in our DFT code (896 atoms): 552 s on 32 vCPUs (AMD EPYC).", "a search of a defect's sites and shapes, with the learned potential PET-MAD, 2 runs (896 atoms): 209 to 374 s each on 16 vCPUs (AMD EPYC, Intel Xeon).", "r²SCAN relaxation of the defect in the dipole's cell, with a search for lower electronic states, in our DFT code, 18 runs (896 atoms): 33 to 154 s each on one H100.", "relaxations with a learned potential, and not DFT, 7 runs (896 atoms): 5 to 27 s each on one shared H100.", "r²SCAN relaxation of the host after the guest has left, in the dipole's cell, with a search for lower electronic states, in our DFT code, 4 runs (896 atoms): 35 to 44 s each on one H100.", "HSE06 single point of the defect in the dipole's cell, with a search for lower electronic states, in our DFT code, 2 runs (896 atoms): 61 s each on one H100.", "HSE06 single point of the host alone in the dipole's cell, with a search for lower electronic states, in our DFT code (896 atoms): 57 s on one H200.", "r²SCAN relaxation of carriers that the clean core traps, in the dipole's cell, with a search for lower electronic states, in our DFT code, 2 runs (896 atoms): 652 to 792 s each on 32 vCPUs (AMD EPYC).", "HSE06 single point of carriers that the clean core traps, in the dipole's cell, with a search for lower electronic states, in our DFT code (896 atoms): 57 s on one H200.", "dielectric-dependent r²SCAN hybrid single point of the defect in the dipole's cell, with a search for lower electronic states, in our DFT code (896 atoms): 86 s on one H100.", "dielectric-dependent r²SCAN hybrid single point of the host alone in the dipole's cell, with a search for lower electronic states, in our DFT code (896 atoms): 78 s on one H200.", "r²SCAN relaxation of the host alone in the perfect supercell, with a search for lower electronic states, in our DFT code (896 atoms): 455 s on 32 vCPUs (AMD EPYC).", "r²SCAN relaxation of the defect in the perfect supercell, with a search for lower electronic states, in our DFT code, 5 runs (896 atoms): 31 to 65 s each on one H100.", "HSE06 single point of the defect in the perfect supercell, with a search for lower electronic states, in our DFT code (896 atoms): 61 s on one H100.", "HSE06 single point of the host alone in the perfect supercell, with a search for lower electronic states, in our DFT code (896 atoms): 61 s on one H200.", "dielectric-dependent r²SCAN hybrid single point of the defect in the perfect supercell, with a search for lower electronic states, in our DFT code (896 atoms): 86 s on one H100.", "dielectric-dependent r²SCAN hybrid single point of the host alone in the perfect supercell, with a search for lower electronic states, in our DFT code (896 atoms): 88 s on one H100."]}